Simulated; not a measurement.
{"title": "H₂O(g) → OH* + H*, at an atom of a step's edge and the lower terrace's nearest (bare Si and bare C) on otherwise H-covered 4H-SiC(000-1) with bilayer steps", "sort": "dissociative adsorption", "process": "epitaxy on 4H-SiC from the vapour, or its doping, pretreatment or contamination", "equation": "H₂O(g) → OH* + H*", "surface": "H-covered 4H-SiC(000-1) with bilayer steps: the face that ends in C, with a strip of the top bilayer, four zigzag chains wide, that runs along ⟨11-20⟩ and repeats every eight. The slab is two atomic layers thinner between the strips. The site is at the edge that ends in atoms with one dangling bond each. At the other edge, a top atom of Si is bonded to the lower terrace, and one of C bears two H. The terraces are far narrower than an off-axis wafer's, and only one of the polytype's two sorts of bilayer is on top. Each dangling bond bears H, except at the reacting site. The site is an atom of a step's edge and the lower terrace's nearest (Si and C), which are bare. What it costs to uncover a site isn't counted. In the equation, * marks a group on the surface.", "molecules": ["water"], "series": [{"series": "dissociative adsorption, as the reaction changes (crystal: 4H-SiC; face: (000-1) with bilayer steps; cover of the other sites: H; at an atom of a step's edge and the lower terrace's nearest (bare Si and bare C))", "what_changes": "the reaction", "here": "H₂O(g) → OH* + H*"}, {"series": "dissociative adsorption, as the face changes (reaction: H₂O(g) → OH* + H*; crystal: 4H-SiC; cover of the other sites: H; site: an atom of a step's edge and the lower terrace's nearest)", "what_changes": "the face", "here": "(000-1) with bilayer steps, at an atom of a step's edge and the lower terrace's nearest (bare Si and bare C)"}, {"series": "dissociative adsorption, as the site changes (reaction: H₂O(g) → OH* + H*; crystal: 4H-SiC; face: (000-1) with bilayer steps; cover of the other sites: H)", "what_changes": "the site", "here": "at an atom of a step's edge and the lower terrace's nearest (bare Si and bare C)"}], "method": {"slab": "The slab has 6 atomic layers, and was built at the bulk's r²SCAN+rVV10 lattice constants. Its lowest two layers are held, as is the underside's ending of H. The top's reconstruction and cover were chosen, and weren't tested against others. For this record DFT relaxed all but the 96 held atoms of the slab's 230 (Si₈₀C₈₀H₇₀), in a periodic cell of 12.30 by 21.30 Å at 90° (2.62 nm²) that is 22.5 Å high.", "dft": "Plane-wave PAW DFT in our DFT code, with a cutoff of 540 eV (around which the plane waves fade out), the single k-point (0.25, 0.25), Gaussian smearing of 0.02 eV and a dipole correction. Each gas is one molecule in a box, at the same cutoff. Structures were converged on r²SCAN+rVV10's own forces, to 0.03 eV/Å unless a doubt says otherwise, by our optimiser, in which a learned potential only chooses the next point. Each energy is then a single point with a search for lower electronic states, magnetic ones included. The values in HSE06-D3(BJ), rev-vdW-DF2 and RPBE are such single points on r²SCAN+rVV10's structures, and not those methods' own minima or saddles. RPBE has no dispersion term, so can put a state that dispersion binds, as it does a large adsorbed molecule, far too high.", "search": "Paths were searched with the potential PET-MAD (PET-MAD-S 1.6, learned from r²SCAN without spin), with D3(BJ) added. From 2 choices of reacting atoms it relaxed 240 poses with the bonds half made, tried to climb from 7 of them to saddles, and drove the bonds from 30 other starts, and found 15 paths, repeats included. The choices were of these sorts: OH goes to the Si atom and H to the C atom; OH goes to the C atom and H to the Si atom. DFT puts this surface lowest with opposed spins on its two bare atoms, but the potential knows no spin and searched on the closed shell's structure, so a radical's route could have been missed. One of the lowest paths was then tried in DFT. A lower path, or another reaction altogether, may exist. Any barrier between the gas and the path's start wasn't searched for in DFT.", "zero_point_terms": "They are harmonic, from the vibrations of 13 atoms at and around the reacting bonds, with all the others held. Each is for r²SCAN+rVV10's own states, and needn't suit a method whose value is between others."}, "known_errors": ["This sort of step missed our check against measurements. Against 3 measured activation energies of hydrides' and HCl's sticking on Si(001) and Ge(001), with zero-point terms added and the lowest of our mechanisms for each, r²SCAN+rVV10 was off by 0.33 eV on average (98% of their mean size), and too low in each. On the same structures the error was 0.26 eV (77%) in HSE06-D3(BJ), 0.21 eV (62%) in rev-vdW-DF2, 0.19 eV (57%) in RPBE. An apparent activation energy of sticking is only a rough measure of the saddle's energy from the gas.", "In 94 random steps of this kind, a second search with two to four times the tries found a path more than 0.1 eV lower, or one with no barrier, in 6, where barriers averaged 1.0 eV. Six slower ones hadn't ended, and neither search can find a mechanism that wasn't among its routes.", "On our structures, mostly of non-metals, VASP's single points repeated 133 of r²SCAN+rVV10's barriers to 0.008 eV on average (1% of their mean size), and 159 reaction energies to 0.012 eV (1%). A finer k-mesh moved such values by under 0.01 eV on average (under 1%), and by 0.17 eV at most.", "Energies are electronic ones, extrapolated to no smearing, with no zero-point, thermal or entropy terms and no spin–orbit coupling. They hold for this slab and coverage, and the slab's size wasn't varied for this case."], "reacting_bonds": {"site_and_mechanism": "OH goes to the Si atom and H to the C atom", "bonds_to_form": ["O231–Si19", "H232–C42"], "bonds_to_break": ["O231–H232"]}, "outcome": "No barrier was found along this path. DFT followed it downhill to the reacted state. It starts 0.21 eV below the reactants apart, with the gas's nearest atom 2.3 Å from one of the surface's.", "values": [{"quantity": "barrier from the path's start to its end", "definition": "No saddle was found, in r²SCAN+rVV10. The other methods didn't test that.", "eV": {"r²SCAN+rVV10": 0.0}}, {"quantity": "reaction energy", "definition": "The energy of the path's end less that of the reactants apart. It's negative where the step releases energy. The product is the minimum in which this path ends, and may not be the lowest.", "eV": {"r²SCAN+rVV10": -4.51, "HSE06-D3(BJ)": -4.6, "rev-vdW-DF2": -4.34, "RPBE": -3.81}, "agreement": "The slab's 3 methods with dispersion agree on the sign, and span 0.26 eV, or 6% of r²SCAN+rVV10's value. RPBE, without dispersion, has the same sign as r²SCAN+rVV10.", "zero_point_term_to_add_eV": {"r²SCAN+rVV10": 0.14}}], "states": {"about": "All of these are r²SCAN+rVV10's, unless a key names another method. An atom's number is its place in the cell, and a bonded neighbour is any atom within about 1.3 times the sum of the covalent radii, which at a saddle can be a mere contact. Energies count from the surface before the step, with any arriving gas far away. Stiff vibrations are the harmonic ones above 1300 cm⁻¹, of the atoms around the reacting bonds alone. Atoms' moments are Hirshfeld's. A slab's gap and edges are those of the whole thin slab at its k-points, surface states and underside included, so they aren't the material's own. Those points omit Γ, so they can overstate even the slab's gap, and serve only to compare states. Where a molecule has no bound empty level, its LUMO is a state of its box. The dipole is the whole cell's, and is positive where its positive end is on top.", "in_order": [{"state": "the surface before the step", "is": "a minimum", "stiff_vibrations_per_cm": [3015, 3017], "bonded_neighbours_Å": {"Si19": "C2 1.87, C47 1.87, C3 1.87", "C42": "Si75 1.83, Si74 1.84, Si70 1.84"}, "bader_charges_e": {"Si19": 2.2, "C42": -2.34}, "moments_muB": {"cell": 0.0, "C42": -0.55, "Si19": 0.52}, "gap_eV": {"r²SCAN+rVV10": 0.94, "HSE06-D3(BJ)": 1.42}, "band_edges_from_the_vacuum_eV": {"r²SCAN+rVV10": {"highest_filled": -3.8, "lowest_empty": -2.86}, "HSE06-D3(BJ)": {"highest_filled": -4.03, "lowest_empty": -2.61}}, "dipole_e_Å": 2.48}, {"state": "the arriving gas", "is": "a molecule of H₂O", "lengths_Å": {"O231–H232": 0.96}, "stiff_vibrations_per_cm": [1642, 3812, 3915], "bonded_neighbours_Å": {"O231": "H232 0.96, H233 0.96", "H232": "O231 0.96"}, "bader_charges_e": {"O231": -1.14, "H232": 0.57}, "homo_lumo_gap_eV": {"r²SCAN+rVV10": 7.22, "HSE06-D3(BJ)": 7.97}}, {"state": "the path's start", "is": "no minimum, but the point from which DFT's free relaxation began, as the potential's search placed it", "energy_eV": -0.21, "lengths_Å": {"O231–Si19": 3.68, "H232–C42": 4.22, "O231–H232": 0.96}}, {"state": "the path's end", "is": "a minimum", "energy_eV": -4.51, "lengths_Å": {"O231–Si19": 1.66, "H232–C42": 1.1, "O231–H232": 2.46}, "stiff_vibrations_per_cm": [3001, 3006, 3019, 3832], "bonded_neighbours_Å": {"Si19": "O231 1.66, C2 1.85, C3 1.86, C47 1.88", "C42": "H232 1.10, Si70 1.87, Si74 1.87, Si75 1.87", "O231": "H233 0.96, Si19 1.66", "H232": "C42 1.10"}, "bader_charges_e": {"Si19": 3.03, "C42": -2.22, "O231": -1.43, "H232": 0.04, "sum over the atoms from the gas": -0.8}, "gap_eV": {"r²SCAN+rVV10": 3.29, "HSE06-D3(BJ)": 3.9}, "dipole_e_Å": 2.49}]}, "structures": {"about": "Positions in Å of the reacting groups and the atoms that hold them, with the vacuum along +z. The slab is periodic in its plane, so two bonded atoms may be printed a cell apart. The minima and saddles are r²SCAN+rVV10's.", "the path's start": "C2 4.60 9.72 13.13; C3 7.68 9.70 13.12; Si19 6.13 8.87 12.47; C42 4.62 6.23 10.48; C47 6.15 8.89 10.61; Si70 4.61 4.44 10.02; Si74 3.07 7.11 10.02; Si75 6.16 7.11 10.01; O231 4.89 7.27 15.55; H232 4.72 7.06 14.62; H233 4.94 6.41 15.98", "the path's end": "C2 4.61 9.74 13.12; C3 7.69 9.75 13.12; Si19 6.15 8.88 12.54; C42 4.61 6.21 10.58; C47 6.15 8.87 10.65; Si70 4.61 4.44 10.00; Si74 3.08 7.10 10.00; Si75 6.15 7.10 10.01; O231 6.11 7.37 13.25; H232 4.62 6.21 11.68; H233 6.98 7.02 13.46"}, "run_times": ["relaxations with the learned potential PET-MAD and D3(BJ) (230 atoms): 41 s on 8 vCPUs (Intel Xeon).", "r²SCAN+rVV10 relaxation in our DFT code, with the learned potential PET-MAD choosing the steps, 7 runs (230 to 233 atoms): 83 to 2,298 s each on 16 vCPUs (AMD EPYC, Intel Xeon).", "r²SCAN+rVV10 single point in our DFT code, with a search for lower electronic states, 9 runs (230 to 233 atoms): 181 to 613 s each on 16 vCPUs (AMD EPYC, Intel Xeon).", "search for the step's paths with the learned potential PET-MAD and D3(BJ), 2 runs (233 atoms): 3,434 to 7,147 s each on 16 vCPUs (AMD EPYC).", "r²SCAN+rVV10 relaxation of a molecule in our DFT code, with the learned potential PET-MAD choosing the steps (3 atoms): 17 s on 8 vCPUs (AMD EPYC).", "r²SCAN+rVV10 single point of a molecule in our DFT code, with a search for lower electronic states (3 atoms): 13 s on 8 vCPUs (AMD EPYC).", "r²SCAN+rVV10 search for saddles and their ends in our DFT code, with the learned potential PET-MAD choosing the steps, 2 runs (233 atoms): 1,425 to 13,817 s each on 16 vCPUs (AMD EPYC).", "search for the lowest product with the learned potential PET-MAD and D3(BJ) (233 atoms): 586 s on 16 vCPUs (AMD EPYC).", "rev-vdW-DF2 single point of a molecule in our DFT code, with a search for lower electronic states (3 atoms): 9 s on 8 vCPUs (AMD EPYC).", "RPBE single point of a molecule in our DFT code, with a search for lower electronic states (3 atoms): 5 s on 8 vCPUs (AMD EPYC).", "HSE06-D3(BJ) single point of a molecule in our DFT code, with a search for lower electronic states (3 atoms): 10 s on 8 vCPUs (AMD EPYC).", "rev-vdW-DF2 single point in our DFT code, with a search for lower electronic states, 3 runs (230 to 233 atoms): 172 to 374 s each on 16 vCPUs (AMD EPYC, Intel Xeon).", "RPBE single point in our DFT code, with a search for lower electronic states, 3 runs (230 to 233 atoms): 110 to 416 s each on 16 vCPUs (AMD EPYC, Intel Xeon).", "HSE06-D3(BJ) single point in our DFT code, with a search for lower electronic states, 2 runs (230 to 233 atoms): 24 to 27 s each on one H200.", "r²SCAN+rVV10 force constants by finite differences in our DFT code, 3 runs (230 to 233 atoms): 1,793 to 6,390 s each on 16 vCPUs (Intel Xeon).", "r²SCAN+rVV10 force constants by finite differences in our DFT code (3 atoms): 33 s on 8 vCPUs (AMD EPYC).", "HSE06-D3(BJ) single point in our DFT code, with a search for lower electronic states (233 atoms): 1,038 s on 16 vCPUs (AMD EPYC)."]}